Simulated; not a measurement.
{"material": "amorphous SiO₂/largely crystalline HfO₂ with an oxide layer of 50% Al and 50% Ca", "family": "dipole layers between amorphous silica and largely crystalline hafnia", "design": {"dopant": "Ca", "codopant": "Al", "share": 50}, "added_cations_1e14_per_cm2": {"Al": 3.63, "Ca": 3.63}, "method": "Learned potentials made this structure. NEP89 quenched the two films, and PET-MAD relaxed them, and then, with every mass set to 25 u, melted the middle of the stack at 5000 K, held it at 3200 K for 4.5 ps, cooled it to 1400 K in 9 ps and then to 100 K, and relaxed it. r²SCAN at 500 eV (PAW, Γ point, dipole correction) then relaxed it for up to 12 steps, towards 0.12 eV/Å. Atoms tagged 0 stayed where the potentials put them, and those tagged 2 moved as one body. The undoped stacks' and crystalline oxides' values were calculated beforehand in the DFT code, with the same PAW files. A threshold shift is the vacuum step of a blank, which is the same stack with a layer of HfO₂, less this stack's.", "check_against_measurements": "This method missed its check: for six elements, differences between mean shifts were 0.32 V off, where 0.25 was allowed and predicting no change gives 0.44. That supports a large change's direction, and not its size. The other quantities are unchecked. Measured with Al alone, in other stacks: +40 mV for each 10¹⁴/cm² (Suarez-Segovia et al., IEEE Electron Device Letters), and +0.12 V for 0.56 nm of its oxide (Zheng et al., IEEE Transactions on Electron Devices, 2022). No measured shift was compared for Ca.", "limits": "There is no silicon channel, gate metal or fixed charge, and the layer was put at the interface by hand. The potentials have no explicit long-range electrostatics. PET-MAD's energies favour large dipoles more than r²SCAN's do, so it probably exaggerates differences between layers. The slab's free faces can set its gap. The melt's height is fixed by an assumed volume for each oxide, which the added thickness mostly repeats.", "note": "This is one small glass. Its step scatters from glass to glass by 0.6 to 1.2 V, depending on the layer, so only the mean of many is a prediction. A state's shares are as the DFT code divides it among the atoms, and another division would give other shares.", "zero_of_the_shifts": "The blank only adds HfO₂ to HfO₂, which should shift nothing, yet its vacuum step lies 0.26 ± 0.05 V from that of the stack with no layer, for an unknown cause. So the zero of these shifts is unsure by about that much, and those from the blank were mostly more negative than the measured ones.", "threshold_shift_of_all_cells_V": {"mean": -0.407, "standard_error": 0.08, "cells": 128, "mean_from_the_stack_with_no_layer": -0.143}, "r2SCAN": {"vacuum_step_hafnia_less_silica_eV": -1.69, "slab_gap_eV": 3.59, "highest_filled_state_shares": {"O": 0.94, "Si": 0.03, "Hf": 0.0, "Al": 0.0, "Ca": 0.03}, "lowest_empty_state_shares": {"O": 0.4, "Si": 0.0, "Hf": 0.59, "Al": 0.0, "Ca": 0.0}, "threshold_shift_V": 0.102, "largest_force_left_eV_per_angstrom": 0.963, "dopants": {"Al": {"effective_coordination_number": 4.26, "oxygen_bond_angstrom": 1.791, "share_of_its_oxygens_on_Si": 0.5, "share_of_its_oxygens_on_Hf": 0.43}, "Ca": {"effective_coordination_number": 4.41, "oxygen_bond_angstrom": 2.321, "share_of_its_oxygens_on_Si": 0.45, "share_of_its_oxygens_on_Hf": 0.6}}, "Si_O_Si_bridges": 40, "oxygens_on_one_Si": 16, "O_O_bonds": 0}, "structure_from_the_learned_potentials": {"cell_angstrom": [10.5, 10.5, 29.0], "elements": "O Si O O Si O O O O O O O Si Si O O Si Si O O Si O O O O O O Si Si O Si Si O Si Si Si O Si O O O Si Si O O O O O Si Si O O Si Si O O O O O O Si O O O O Si O O O O Si O O O O Hf O O Hf O O O O O O O Hf O O O O O O Hf O O O O Hf O O O Hf Hf O O Hf Hf O O O O O O O O Hf O Hf O Hf Hf O Hf O Hf O Hf O Hf Hf O Hf O O Hf O Hf Hf O O Hf O Hf Al O O O Ca Al O O O Ca Ca O Al O Al O Ca O", "tags": "111010100010011100000100100111111011000101011111000100100001010010110010122222112211112221212122112212111122211111121222122221212111212122211211111111111111111111", "positions_angstrom": [[1.886, 1.526, 13.215], [3.56, 4.507, 15.234], [7.982, 1.083, 9.936], [10.174, 3.996, 5.456], [5.202, 3.184, 11.325], [6.128, 1.006, 5.934], [3.596, 2.934, 11.462], [4.032, 7.667, 8.557], [0.287, 7.834, 7.772], [8.171, 8.088, 8.121], [3.896, 8.979, 10.929], [9.475, 1.37, 5.847], [5.433, 10.312, 6.828], [2.524, 2.861, 12.722], [9.74, 8.68, 10.084], [9.158, 10.451, 12.0], [9.619, 8.668, 8.521], [2.504, 10.096, 7.089], [2.319, 4.42, 5.834], [2.261, 8.677, 6.287], [0.765, 8.012, 6.227], [6.871, 6.89, 10.185], [1.303, 0.606, 6.717], [10.314, 9.224, 5.616], [8.658, 7.889, 12.294], [5.412, 8.695, 6.51], [7.575, 3.194, 5.758], [1.379, 7.48, 11.677], [4.058, 8.168, 12.363], [0.291, 6.34, 11.83], [6.175, 6.046, 11.374], [8.713, 1.357, 11.382], [10.497, 4.379, 9.97], [4.936, 7.294, 7.253], [9.858, 7.971, 15.176], [10.424, 3.711, 11.46], [6.409, 2.52, 8.06], [6.594, 1.3, 9.121], [6.242, 6.45, 7.7], [1.428, 3.882, 11.998], [8.523, 5.543, 8.68], [9.637, 8.97, 11.681], [10.264, 0.127, 6.501], [5.685, 1.967, 10.35], [10.09, 2.18, 11.09], [9.316, 4.377, 12.433], [3.882, 2.479, 17.809], [2.704, 7.284, 12.583], [9.132, 2.937, 6.164], [0.816, 5.0, 6.088], [6.099, 10.469, 8.311], [1.999, 7.454, 10.113], [6.217, 2.586, 6.435], [9.75, 4.507, 8.553], [3.219, 3.703, 13.92], [9.269, 3.171, 7.768], [0.504, 5.069, 7.686], [4.152, 6.164, 6.376], [0.719, 6.55, 5.524], [5.894, 3.36, 12.743], [3.755, 4.588, 6.607], [5.234, 7.056, 12.222], [2.544, 9.824, 8.682], [3.454, 4.271, 8.171], [0.73, 8.902, 12.061], [7.463, 6.754, 8.693], [9.97, 9.374, 14.513], [5.335, 4.775, 10.724], [3.888, 0.28, 6.687], [4.923, 3.544, 6.108], [3.114, 8.55, 9.557], [9.679, 10.195, 7.964], [3.859, 0.487, 19.863], [2.72, 2.397, 21.524], [10.494, 2.388, 21.719], [4.124, 7.638, 22.014], [2.752, 0.64, 23.475], [8.004, 0.64, 23.476], [0.605, 3.467, 16.971], [6.67, 2.133, 17.946], [10.488, 5.885, 21.723], [7.998, 4.139, 23.49], [0.847, 1.456, 16.591], [6.627, 4.03, 19.55], [9.806, 5.302, 17.053], [0.836, 7.499, 15.839], [9.371, 4.135, 22.015], [2.748, 4.137, 23.485], [0.314, 0.633, 23.534], [9.425, 6.501, 14.405], [2.712, 5.882, 21.527], [5.842, 0.445, 15.688], [7.962, 5.883, 21.529], [7.647, 5.771, 19.434], [7.971, 2.399, 21.529], [10.495, 9.383, 21.715], [1.436, 0.816, 19.294], [3.648, 7.725, 19.764], [1.462, 2.388, 23.107], [8.001, 7.636, 23.48], [2.263, 4.65, 16.241], [5.56, 7.643, 23.544], [4.724, 9.42, 15.558], [10.264, 0.543, 18.022], [1.62, 3.944, 18.903], [9.112, 4.288, 19.936], [4.124, 4.139, 22.014], [6.713, 2.391, 23.111], [5.241, 9.388, 21.722], [5.776, 7.878, 16.017], [9.077, 0.735, 19.876], [8.426, 0.074, 17.401], [9.174, 7.308, 19.585], [4.04, 4.081, 19.875], [4.312, 9.092, 13.652], [0.31, 7.636, 23.539], [2.588, 6.826, 16.445], [5.564, 0.639, 23.537], [9.376, 7.634, 22.011], [5.557, 4.139, 23.543], [5.366, 7.586, 18.079], [4.13, 0.641, 22.01], [2.749, 7.636, 23.482], [6.708, 5.888, 23.115], [5.245, 2.392, 21.722], [8.155, 2.582, 19.4], [5.238, 5.891, 21.728], [2.574, 9.52, 19.36], [2.719, 9.386, 21.526], [2.763, 5.614, 19.44], [10.209, 7.267, 17.889], [6.594, 5.824, 17.651], [1.461, 9.383, 23.107], [1.553, 6.58, 18.214], [7.971, 9.386, 21.527], [2.796, 2.306, 19.398], [0.307, 4.135, 23.541], [9.381, 0.635, 22.009], [6.711, 9.388, 23.109], [3.413, 8.658, 17.113], [5.934, 9.595, 18.047], [1.457, 5.883, 23.111], [6.488, 7.416, 19.691], [5.35, 3.784, 17.919], [7.586, 3.724, 13.119], [10.369, 3.558, 15.146], [4.022, 5.925, 17.872], [8.941, 7.927, 16.536], [6.193, 5.926, 15.032], [6.721, 0.495, 17.182], [9.629, 2.558, 18.059], [0.653, 9.106, 18.414], [3.775, 6.133, 14.962], [0.054, 1.041, 14.293], [7.78, 9.291, 19.342], [8.073, 2.094, 12.635], [9.292, 4.916, 15.351], [7.759, 4.348, 14.774], [9.143, 6.236, 12.586], [7.306, 5.59, 12.459], [2.546, 4.872, 9.922], [4.971, 4.097, 15.918]]}, "structure_after_r2SCAN": {"cell_angstrom": [10.5, 10.5, 29.0], "elements": "O Si O O Si O O O O O O O Si Si O O Si Si O O Si O O O O O O Si Si O Si Si O Si Si Si O Si O O O Si Si O O O O O Si Si O O Si Si O O O O O O Si O O O O Si O O O O Si O O O O Hf O O Hf O O O O O O O Hf O O O O O O Hf O O O O Hf O O O Hf Hf O O Hf Hf O O O O O O O O Hf O Hf O Hf Hf O Hf O Hf O Hf O Hf Hf O Hf O O Hf O Hf Hf O O Hf O Hf Al O O O Ca Al O O O Ca Ca O Al O Al O Ca O", "tags": "111010100010011100000100100111111011000101011111000100100001010010110010122222112211112221212122112212111122211111121222122221212111212122211211111111111111111111", "positions_angstrom": [[1.873, 0.949, 12.413], [3.599, 3.678, 15.023], [7.97, 0.89, 9.864], [10.174, 3.996, 5.456], [5.204, 3.173, 11.282], [6.128, 1.006, 5.934], [3.592, 2.966, 11.294], [4.032, 7.667, 8.557], [0.287, 7.834, 7.772], [8.171, 8.088, 8.121], [3.837, 8.847, 10.974], [9.475, 1.37, 5.847], [5.433, 10.312, 6.828], [2.488, 2.394, 12.422], [9.705, 8.626, 10.092], [9.12, 10.266, 12.07], [9.619, 8.668, 8.521], [2.504, 10.096, 7.089], [2.319, 4.42, 5.834], [2.261, 8.677, 6.287], [0.765, 8.012, 6.227], [6.882, 6.887, 10.189], [1.303, 0.606, 6.717], [10.314, 9.224, 5.616], [8.686, 7.676, 12.335], [5.412, 8.695, 6.51], [7.575, 3.194, 5.758], [1.338, 7.316, 11.536], [3.97, 7.938, 12.35], [0.253, 6.166, 11.595], [6.199, 5.989, 11.342], [8.682, 1.129, 11.306], [10.508, 4.157, 9.925], [4.936, 7.294, 7.253], [10.112, 7.374, 15.084], [10.422, 3.418, 11.378], [6.409, 2.52, 8.06], [6.594, 1.3, 9.121], [6.242, 6.45, 7.7], [1.388, 3.582, 12.013], [8.523, 5.543, 8.68], [9.608, 8.786, 11.695], [10.264, 0.127, 6.501], [5.734, 1.951, 10.362], [10.081, 1.901, 11.006], [9.302, 4.126, 12.297], [4.023, 1.544, 17.539], [2.673, 6.936, 12.373], [9.132, 2.937, 6.164], [0.816, 5.0, 6.088], [6.099, 10.469, 8.311], [1.92, 7.453, 9.989], [6.217, 2.586, 6.435], [9.75, 4.507, 8.553], [3.13, 2.674, 13.894], [9.269, 3.171, 7.768], [0.504, 5.069, 7.686], [4.152, 6.164, 6.376], [0.719, 6.55, 5.524], [5.815, 3.349, 12.75], [3.755, 4.588, 6.607], [5.251, 6.95, 12.232], [2.544, 9.824, 8.682], [3.454, 4.271, 8.171], [0.705, 8.699, 12.084], [7.463, 6.754, 8.693], [10.241, 8.856, 14.607], [5.388, 4.726, 10.654], [3.888, 0.28, 6.687], [4.923, 3.544, 6.108], [3.089, 8.531, 9.543], [9.679, 10.195, 7.964], [3.924, -0.363, 19.617], [2.825, 1.515, 21.257], [10.6, 1.507, 21.452], [4.229, 6.756, 21.747], [2.858, -0.242, 23.208], [8.109, -0.241, 23.209], [0.689, 2.727, 16.691], [6.785, 1.289, 17.694], [10.593, 5.003, 21.456], [8.103, 3.258, 23.223], [1.022, 0.751, 16.268], [6.755, 3.221, 19.239], [9.943, 4.561, 16.82], [1.072, 6.814, 15.689], [9.476, 3.254, 21.748], [2.853, 3.255, 23.218], [0.419, -0.248, 23.267], [9.662, 5.995, 14.205], [2.817, 5.001, 21.26], [6.053, -0.385, 15.416], [8.067, 5.001, 21.262], [7.777, 4.953, 19.166], [8.076, 1.517, 21.262], [10.6, 8.502, 21.448], [1.526, 0.002, 18.95], [3.834, 6.851, 19.57], [1.567, 1.506, 22.84], [8.106, 6.754, 23.213], [2.372, 3.919, 16.096], [5.665, 6.761, 23.277], [4.574, 8.91, 15.646], [10.396, -0.243, 17.647], [1.732, 3.101, 18.634], [9.23, 3.429, 19.665], [4.229, 3.258, 21.747], [6.818, 1.509, 22.844], [5.346, 8.506, 21.456], [5.134, 7.049, 15.876], [9.214, -0.099, 19.588], [8.557, -0.745, 17.127], [9.329, 6.44, 19.38], [4.166, 3.198, 19.58], [4.017, 8.71, 13.765], [0.415, 6.755, 23.272], [2.865, 6.104, 16.221], [5.669, -0.242, 23.27], [9.481, 6.752, 21.744], [5.662, 3.258, 23.276], [5.416, 6.814, 18.04], [4.235, -0.24, 21.744], [2.854, 6.754, 23.215], [6.813, 5.007, 22.848], [5.35, 1.51, 21.454], [8.284, 1.73, 19.124], [5.343, 5.009, 21.461], [2.587, 8.678, 19.078], [2.824, 8.505, 21.259], [2.862, 4.738, 19.178], [10.385, 6.444, 17.702], [6.703, 5.176, 17.414], [1.566, 8.502, 22.84], [1.75, 5.863, 18.018], [8.076, 8.505, 21.26], [2.913, 1.436, 19.129], [0.412, 3.253, 23.274], [9.486, -0.246, 21.742], [6.816, 8.506, 22.842], [3.306, 8.136, 17.222], [6.06, 8.762, 17.719], [1.562, 5.002, 22.844], [6.658, 6.623, 19.528], [5.43, 2.902, 17.683], [7.581, 3.519, 12.95], [10.474, 2.92, 14.852], [4.151, 5.114, 17.657], [9.13, 7.204, 16.392], [6.13, 5.256, 14.962], [6.897, -0.313, 16.908], [9.73, 1.742, 17.744], [0.642, 8.325, 18.235], [3.76, 5.249, 14.599], [0.381, 0.406, 13.954], [8.013, 8.447, 19.039], [7.896, 1.92, 12.4], [9.473, 4.347, 15.076], [7.864, 3.95, 14.62], [9.166, 5.985, 12.437], [7.345, 5.419, 12.353], [2.53, 4.762, 9.931], [5.025, 3.323, 15.725]]}, "run_times": ["melt and quench of 2 cells with the learned potential PET-MAD, 64 runs (162 atoms): 1,917 to 4,628 s each on 4 vCPUs (AMD EPYC, Intel Xeon).", "r²SCAN relaxation, 128 runs (162 atoms): 103 to 1,247 s each on 16 vCPUs (AMD EPYC, Intel Xeon).", "HSE06 single point, 4 runs (162 atoms): 404 to 486 s each on 16 vCPUs (AMD EPYC)."]}